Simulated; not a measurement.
{"formula": "CaLa2RuO6", "space_group": "P2_1/c", "property": "band gap and magnetic moments under pressure", "method": {"name": "r²SCAN, from cells of slightly less and more volume with the shape and atoms relaxed, at 0 K", "program": "dft", "known_error": "In our tests of r²SCAN on nine mostly stiff crystals without moments, the gap's dE/d ln V was on average 1.0 eV from the measured one and its dE/dP 7 meV per GPa, though a soft crystal's error per GPa can be many times that, and those tests say nothing of a magnet's slopes."}, "notes": ["The remaining notes are on the crystal's structure and ground state.", "r²SCAN can choose the wrong magnetic order, or give one to a crystal that really has none."], "caution": "Some of these results are doubtful; see the notes after them.", "structure": {"cell": {"a": 5.694, "b": 5.899, "c": 9.863, "beta": 124.31}, "sites": [["Ca", "2a", 0, 0, 0], ["La", "4e", 0.2669, 0.0605, 0.7516], ["Ru", "2d", 0.5, 0, 0.5], ["O", "4e", 0.1579, 0.0364, 0.2677], ["O", "4e", 0.2638, 0.6811, 0.0503], ["O", "4e", 0.3821, 0.2137, 0.0628]], "relaxed_in": "r²SCAN", "starting_structure": "a calculated one from the Alexandria database"}, "values": {"gap_slope_with_pressure_meV_per_GPa": 0.5, "gap_slope_with_log_volume_eV": -0.08, "least_direct_gap_slope_with_log_volume_eV": null, "log_moment_slope_with_log_volume": 0.09, "hydrostatic_bulk_modulus_GPa": 147}, "ground_state": {"method": "r²SCAN", "program": "dft", "energy_above_hull_meV_per_atom": 8, "band_gap_eV": 0.5, "magnetic_order": "ferromagnetic"}, "notes_on_the_results": {"notes": ["With 2% less and more volume (steps of 0.02 in ln V), and the shape and atoms relaxed, in the same magnetic order, the pressure changes by +3.10 and −2.80 GPa, which is a bulk modulus of 147 GPa. Each 1% of volume changes a by 0.24%, b by 0.37% and c by 0.32%, and the angles too.", "The r²SCAN gap changes by −1 meV when squeezed and by −4 meV when stretched, so dE/d ln V is −0.08 eV and dE/dP is 0.5 meV per GPa. The two sides differ, so that slope is rough.", "The least direct gap changes by −28 meV when squeezed and by +3 meV when stretched. Those make no single slope. The squeezed side alone gives a dE/d ln V of 1.41 eV and the stretched side 0.16, and neither counts as a result.", "The integral of the spin density's size, which is 0.21 μB per atom, changes by −0.16% when squeezed and by +0.22% when stretched, so d ln m/d ln V is 0.09. The net moment doesn't change.", "A slope of under 1 eV in the volume is within the method's error, so even its sign is unsure.", "The remaining notes are on the crystal's structure and ground state.", "Without a U, the gap in r²SCAN of a compound with moments on an open d shell can be several times too narrow.", "The ground state leaves out spin–orbit coupling, which is strong on Ru, and can change or remove the moments, and with them the order and any gap."]}, "run_times": {"this_property": ["r²SCAN relaxation in a fixed cell, 9 runs (20 atoms, 150 k-points, spin-polarised): from 39 s (2 steps) to 74 s (6 steps) on 16 vCPUs (AMD EPYC), summing to 9.1 min.", "r²SCAN single point with band energies, 3 runs (20 atoms, 150 k-points, bands at 62 k-points, spin-polarised): 29 to 32 s each on 16 vCPUs (AMD EPYC), summing to 93 s.", "Together these used 2.8 vCPU-hours."]}}